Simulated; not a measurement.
{"title": "H₂O adding across the Si–N back bond (to *NH) of (*N)₂(*NH)SiH, on β-Si₃N₄(0001) with 6.0 NH₂ and 6.0 NH per nm²", "sort": "addition across a back bond", "process": "chemical etching, by neutral molecules or atoms in a vacuum, with no ions, light or solvent", "equation": "(*N)₂(*NH)SiH + H₂O(g) → (*N)₂SiH(OH)···*NH₂", "notation": "A star marks an atom that is bound to the rest of the solid, a dot a dangling bond, and (g) one molecule or atom in the gas.", "surface": "β-Si₃N₄(0001) with 6.0 NH₂ and 6.0 NH per nm². On the reacting Si atom, H took the place of NH₂.", "molecules": ["H₂O, water"], "series": [{"series": "A molecule breaks one of a surface atom's bonds (the proton's relay: none; the surface: β-Si₃N₄(0001) with 6.0 NH₂ and 6.0 NH per nm²; the site: 1; the bond: to *NH (a back bond); the atom's end groups: H; the atom's bonds to the solid: 3)", "what_changes": "the etchant", "here": "H₂O"}, {"series": "A molecule breaks one of a surface atom's bonds (the etchant: H₂O; the proton's relay: none; the surface: β-Si₃N₄(0001) with 6.0 NH₂ and 6.0 NH per nm²; the site: 1; the bond: to *NH (a back bond); the atom's bonds to the solid: 3)", "what_changes": "the atom's end groups", "here": "H"}, {"series": "A molecule breaks one of a surface atom's bonds (the etchant: H₂O; the proton's relay: none; the atom's end groups: H; the atom's bonds to the solid: 3; the kind of bond: one to the solid)", "what_changes": "the surface and its site, and where an atom has unlike bonds the one that breaks", "here": "β-Si₃N₄(0001) with 6.0 NH₂ and 6.0 NH per nm²; site 1; (*N)₂(*NH)SiH; bond to *NH (a back bond)"}], "method": {"slab": "The slab was cut from the bulk crystal, with five atomic planes. Its lowest layers are held at the bulk's places, and their cut bonds are capped with H. Its top was annealed with the learned potential PET-MAD-S 1.6, and r²SCAN+rVV10 then chose among several forms. For this record DFT relaxed all but the 60 held atoms of the slab's 157 (Si₄₅N₆₈H₄₄), in a periodic cell of 13.16 by 13.16 Å at 120° (1.50 nm²) that is 22.5 Å high. The cell's sides and the held atoms' places were set beforehand, with our DFT code, another plane-wave PAW code.", "dft": "Plane-wave PAW DFT in VASP 6.6.1, with a cutoff of 500 eV, the Γ point alone, Gaussian smearing of 0.01 eV and a dipole correction. Each gas is one molecule in a box, at the same cutoff. The PAW datasets are VASP's H_GW, N_GW_new, O_GW_new and Si, whose projectors are applied in real space on slabs. Structures were converged on r²SCAN+rVV10's own forces, to 0.03 eV/Å unless a doubt says otherwise, by our optimiser, in which a learned potential only chooses the next point. Each energy is then a single point from a fresh start, with its total moment held at a whole number. Where a closed shell on a slab had orbitals that polarise easily, or a narrow gap, a start with opposed moments was tried too, and a triplet if that won, if the gap was narrow or, in r²SCAN+rVV10, if one atom had filled and empty levels close together. A molecule with a small gap was tried at other total moments. Other methods began from r²SCAN+rVV10's moments, and on a slab kept an open shell's total. The lowest state is given, and that search can miss a lower one. The values in HSE06-D3(BJ), rev-vdW-DF2 and RPBE are such single points on r²SCAN+rVV10's structures, and not those methods' own minima or saddles. RPBE has no dispersion term, so can put a state that dispersion binds, as it does a large adsorbed molecule, far too high. Short launches in RPBE start each run, seed its spins, and print the charges of r²SCAN+rVV10's orbitals, which they then hold still. Their energies and forces, of which VASP can warn, aren't used. HSE06's exact exchange is on VASP's coarser grid (PRECFOCK = Fast), which by an estimate puts about 1% of such cases off by 0.02 to 0.05 eV, or over 10% of a small value.", "search": "Paths were searched with the potential PET-MAD (PET-MAD-S 1.6, learned from r²SCAN without spin), with D3(BJ) added. From 1 choice of reacting atoms it relaxed 164 poses with the bonds half made, tried to climb from 14 of them to saddles, and drove the bonds from 16 other starts, and found 27 paths, repeats included. 4 of the lowest paths were then tried in DFT. The record gives one that runs downhill from the gas if there is one, and otherwise the lowest, preferring those without side reactions. Each saddle has a negative curvature in DFT, and was followed down on both sides. A lower path, or another reaction altogether, may exist. Any barrier between the gas and the path's start wasn't searched for in DFT. Beside those counts, a second search from 31 new starts, with another learned potential, offered DFT two further paths. The path that is given came from it. The lowest product was also sought by a second search, from new starts. DFT also relaxed an adsorbed form that an earlier search had met on this surface, for this step or another. That gave the adsorbed complex.", "clusters": "A value “on a cluster” is the slab's in HSE06-D3(BJ), plus the named method's less HSE06-D3(BJ)'s on H11N3OSi2, which is cut from each structure around the reacting atoms, with H on its 7 cut bonds. A gas is its own cluster. Those runs are PySCF's, all-electron and scalar-relativistic (X2C), with density fitting and no counterpoise correction. The functionals are in x2c-TZVPPall with added diffuse functions, and the VV10 and rVV10 terms are evaluated on densities that were converged without them. CCSD(T) is on restricted Hartree–Fock orbitals in x2c-TZVPPall, with a frozen core, and without the empty natural orbitals that MP2 and HSE06 hardly fill. MP2 adds those orbitals and the step to x2c-QZVPPall with diffuse functions, without extrapolating. Whatever the cluster leaves out, such as most of a molecule's binding by dispersion, stays the hybrid's. As a test of the cut, the change from r²SCAN+rVV10 to HSE06-D3(BJ) in the barrier differs by 0.05 eV between cluster and slab, or 3% of that value. In six steps of deposition, ωB97M-V's values on a cluster lay a mean 0.07 eV (6%) from its values on the whole slab in our DFT code, mostly binding more, and 0.19 eV (25%) for one adsorption.", "zero_point_terms": "They are harmonic, from the vibrations of 10 atoms at and around the reacting bonds, with all the others held. DFT's are from central differences of 0.03 Å, which soften the turning of an X–H, so that a free H₂'s or HF's reads up to about 200i cm⁻¹. "}, "known_errors": ["Where 17 saddles from the same search were set against experiments, mostly for small molecules on silicon and metals, r²SCAN+rVV10's energy from the gas was off by 0.38 eV on average (70% of their mean size), and too low in 16. Against seven measured activation energies of eliminations from silanes, halodisilanes and germanes in the gas, r²SCAN+rVV10 with zero-point terms was off by 0.18 eV on average (8%), and missed our mark on the changes between like reactions (0.28 eV off, or about 100% of their mean size). On those molecules ωB97M-V (7%) and CCSD(T) (5%) met our marks. The highest step of one atom's removal didn't predict the measured activation energies of eight whole etches of Si and SiO₂, and missed our mark. Three of those, all by halogens or their atoms, had a stage for which no path to a stable product was found, and the other five were off by 0.8 eV on average (about 80%). These checks, and any counts of repeated searches, are from calculations in our DFT code, another code. The quickest 26 of 28 steps that were searched afresh in both codes had the same sort of outcome, though in one a search found only a part of the path. Their r²SCAN+rVV10 barriers and other energies differed by a mean 0.018 eV (under 2%), and by at most 0.05 eV but for two reaction energies (0.13 and 0.28 eV), whose searches probably found different products. The other 2 weren't compared.", "In a random 44 steps with a whole barrier, a harder search from another seed moved that by a mean 0.04 eV (3%), and lowered no highest saddle by over 0.05 eV, but in two it found only a barrier 0.3 or 0.5 eV (5 or 48%) higher. Of eight with a partial or stray path, it lowered one by 1.05 eV (75% of those barriers' mean). Of 11 with no barrier, it gave a saddle in one. ", "Energies are electronic ones, extrapolated to no smearing, with no zero-point, thermal or entropy terms and no spin–orbit coupling. They hold for this slab and coverage, and the slab's size wasn't varied for this case."], "doubts": ["The crystal's own narrow channels run straight through the slab, to its held back."], "reacting_bonds": {"mechanism_searched": "The reacting Si atom gains OH, and its N gains H. The learned potential found no product in which those two stay apart, so they may keep a dative bond (···).", "site_and_mechanism": "directly", "bonds_to_form": ["Si85–O158", "N99–H159"], "bonds_to_break": ["O158–H159"], "bonds_free_to_break_or_stay": ["Si85–N99"]}, "outcome": "One saddle was found on the path.", "values": [{"quantity": "barrier", "definition": "The energy of the saddle less that of the adsorbed complex. The path itself starts 0.21 eV above the latter, and no barrier between those two was calculated.", "eV": {"r²SCAN+rVV10": 1.72, "CCSD(T) on a cluster": 1.93, "HSE06-D3(BJ)": 1.76, "rev-vdW-DF2": 1.64, "RPBE": 1.88, "ωB97M-V on a cluster": 1.85}, "agreement": "The slab's 3 methods with dispersion span 0.12 eV, or 7% of r²SCAN+rVV10's value.", "zero_point_term_to_add_eV": {"r²SCAN+rVV10": -0.1}}, {"quantity": "saddle's energy from the gas", "definition": "The energy of the saddle less that of the reactants apart. It's negative where the saddle lies below the gas's level.", "eV": {"r²SCAN+rVV10": 1.09, "CCSD(T) on a cluster": 1.36, "HSE06-D3(BJ)": 1.19, "rev-vdW-DF2": 1.1, "RPBE": 1.74, "ωB97M-V on a cluster": 1.29}, "agreement": "The slab's 3 methods with dispersion agree on the sign, and span 0.10 eV, or 9% of r²SCAN+rVV10's value. RPBE, without dispersion, has the same sign as r²SCAN+rVV10.", "zero_point_term_to_add_eV": {"r²SCAN+rVV10": 0.01}}, {"quantity": "reverse barrier", "definition": "The energy of the saddle less that of the path's end.", "eV": {"r²SCAN+rVV10": 0.66, "CCSD(T) on a cluster": 0.83, "HSE06-D3(BJ)": 0.68, "rev-vdW-DF2": 0.63, "RPBE": 0.73, "ωB97M-V on a cluster": 0.78}, "agreement": "The slab's 3 methods with dispersion span 0.05 eV, or 8% of r²SCAN+rVV10's value.", "zero_point_term_to_add_eV": {"r²SCAN+rVV10": -0.15}}, {"quantity": "adsorption energy", "definition": "The energy of the adsorbed complex less that of the reactants apart. It's negative where the gas binds, before it reacts. Only places near the reacting sites were searched.", "eV": {"r²SCAN+rVV10": -0.62, "CCSD(T) on a cluster": -0.57, "HSE06-D3(BJ)": -0.57, "rev-vdW-DF2": -0.55, "RPBE": -0.14, "ωB97M-V on a cluster": -0.57}, "agreement": "The slab's 3 methods with dispersion agree on the sign, and span 0.07 eV, or 11% of r²SCAN+rVV10's value. RPBE, without dispersion, has the same sign as r²SCAN+rVV10.", "zero_point_term_to_add_eV": {"r²SCAN+rVV10": 0.11}}, {"quantity": "reaction energy", "definition": "The energy of the path's end less that of the reactants apart. It's negative where the step releases energy. The product is the minimum in which this path ends, and may not be the lowest.", "eV": {"r²SCAN+rVV10": 0.44, "CCSD(T) on a cluster": 0.53, "HSE06-D3(BJ)": 0.51, "rev-vdW-DF2": 0.47, "RPBE": 1.0, "ωB97M-V on a cluster": 0.5}, "agreement": "The slab's 3 methods with dispersion agree on the sign, and span 0.07 eV, or 16% of r²SCAN+rVV10's value. RPBE, without dispersion, has the same sign as r²SCAN+rVV10.", "zero_point_term_to_add_eV": {"r²SCAN+rVV10": 0.16}}], "rate_constants": {"about": "log₁₀ of rates in s⁻¹ over one saddle at one site, by harmonic transition-state theory. Each takes its method's energies, and r²SCAN+rVV10's quantum vibrations of the atoms that the zero-point terms cover, with those under 50 cm⁻¹ raised to that. The spread is that of the methods with dispersion. It isn't the whole error, since tunnelling, other paths, anharmonic motion and the other atoms' entropy are left out. None is given where a barrier is too low for the theory, or from a molecule that the method binds by under 3kT. They haven't been checked against measurements, and aren't rates of growth or etching.", "tables": [{"of": "From the gas over the saddle. It's for a free site and an ideal gas at 1 Torr, and holds while adsorbed molecules mostly desorb again. None is given where they would mostly fill the site.", "rates": [{"celsius": 25, "log10_per_second": {"r²SCAN+rVV10": -16.3, "CCSD(T) on a cluster": -20.9, "HSE06-D3(BJ)": -18.0, "rev-vdW-DF2": -16.4, "RPBE": -27.2, "ωB97M-V on a cluster": -19.6}, "spread_in_decades": 4.6}, {"celsius": 250, "log10_per_second": {"r²SCAN+rVV10": -8.5, "CCSD(T) on a cluster": -11.1, "HSE06-D3(BJ)": -9.5, "rev-vdW-DF2": -8.6, "RPBE": -14.7, "ωB97M-V on a cluster": -10.4}, "spread_in_decades": 2.6}, {"celsius": 600, "log10_per_second": {"r²SCAN+rVV10": -4.3, "CCSD(T) on a cluster": -5.8, "HSE06-D3(BJ)": -4.8, "rev-vdW-DF2": -4.3, "RPBE": -8.0, "ωB97M-V on a cluster": -5.4}, "spread_in_decades": 1.5}]}, {"of": "From the adsorbed complex over the saddle. The molecule can desorb instead, so this doesn't rank gases by how readily they react.", "rates": [{"celsius": 25, "log10_per_second": {"r²SCAN+rVV10": -14.9, "CCSD(T) on a cluster": -18.4, "HSE06-D3(BJ)": -15.7, "rev-vdW-DF2": -13.6, "RPBE": null, "ωB97M-V on a cluster": -17.2}, "spread_in_decades": 4.8}, {"celsius": 250, "log10_per_second": {"r²SCAN+rVV10": -3.1, "CCSD(T) on a cluster": -5.2, "HSE06-D3(BJ)": -3.6, "rev-vdW-DF2": -2.4, "RPBE": null, "ωB97M-V on a cluster": -4.4}, "spread_in_decades": 2.8}, {"celsius": 600, "log10_per_second": {"r²SCAN+rVV10": 3.1, "CCSD(T) on a cluster": 1.9, "HSE06-D3(BJ)": 2.8, "rev-vdW-DF2": 3.5, "RPBE": null, "ωB97M-V on a cluster": 2.3}, "spread_in_decades": 1.6}]}, {"of": "Backwards from the path's end over the saddle.", "rates": [{"celsius": 25, "log10_per_second": {"r²SCAN+rVV10": 4.0, "CCSD(T) on a cluster": 1.2, "HSE06-D3(BJ)": 3.6, "rev-vdW-DF2": 4.6, "RPBE": 2.8, "ωB97M-V on a cluster": 1.9}, "spread_in_decades": 3.4}, {"celsius": 250, "log10_per_second": {"r²SCAN+rVV10": 7.9, "CCSD(T) on a cluster": 6.3, "HSE06-D3(BJ)": 7.7, "rev-vdW-DF2": 8.2, "RPBE": 7.2, "ωB97M-V on a cluster": 6.7}, "spread_in_decades": 1.9}, {"celsius": 600, "log10_per_second": {"r²SCAN+rVV10": 10.0, "CCSD(T) on a cluster": 9.0, "HSE06-D3(BJ)": 9.9, "rev-vdW-DF2": 10.2, "RPBE": 9.6, "ωB97M-V on a cluster": 9.3}, "spread_in_decades": 1.2}]}]}, "notes": ["A separate search over sites and conformers found no product of this equation alone that lies more than 0.05 eV below this path's."], "states": {"about": "All of these are r²SCAN+rVV10's, unless a key names another method. An atom's number is its place in the cell, and a bonded neighbour is any atom within about 1.3 times the sum of the covalent radii, which at a saddle can be a mere contact. Energies count from the surface before the step, with any arriving gas far away. An imaginary wavenumber is from DFT's curvature along a direction that the optimiser's model gave, so its size is roughly a lower limit. Stiff vibrations are the harmonic ones above 1300 cm⁻¹, of the atoms around the reacting bonds alone. A slab's gap and edges are those of the whole thin slab at its k-points, surface states and underside included, so they aren't the material's own. Where a molecule has no bound empty level, its LUMO is a state of its box. The dipole is the whole cell's, and is positive where its positive end is on top. Bader's charges are from VASP's smooth valence density, in basins that critic2 found, and in tests lay up to 0.23 e from those of our DFT code (about 6% of Si's, and 10% of H's). ", "in_order": [{"state": "the surface before the step", "is": "a minimum", "lengths_Å": {"Si85–N99": 1.71}, "stiff_vibrations_per_cm": [2197, 3378], "bonded_neighbours_Å": {"Si85": "H157 1.48, N99 1.71, N79 1.73, N94 1.73", "N99": "H132 1.02, Si85 1.71, Si72 1.72"}, "bader_charges_e": {"Si85": 2.99, "N99": -2.02}, "gap_eV": {"r²SCAN+rVV10": 3.8, "HSE06-D3(BJ)": 4.24}, "band_edges_from_the_vacuum_eV": {"r²SCAN+rVV10": {"highest_filled": -4.33, "lowest_empty": -0.53}, "HSE06-D3(BJ)": {"highest_filled": -4.95, "lowest_empty": -0.71}}, "dipole_e_Å": 0.68, "angles_deg": {"Si85–N99–Si72": 127}}, {"state": "the arriving gas", "is": "a molecule of H₂O", "lengths_Å": {"O158–H159": 0.96}, "stiff_vibrations_per_cm": [1629, 3778, 3882], "bonded_neighbours_Å": {"O158": "H159 0.96, H160 0.96", "H159": "O158 0.96"}, "bader_charges_e": {"O158": -1.25, "H159": 0.62}, "homo_lumo_gap_eV": {"r²SCAN+rVV10": 7.19, "HSE06-D3(BJ)": 7.95}}, {"state": "the adsorbed complex", "is": "a minimum off the path, the lowest that was found with the gas whole, which may lie at another site", "energy_eV": -0.62, "lengths_Å": {"O158–H159": 0.98, "H159–N141": 1.89, "H160–N149": 1.98}, "stiff_vibrations_per_cm": [1695, 2246, 3369, 3379, 3502], "bonded_neighbours_Å": {"N141": "H142 1.02, H147 1.02, Si90 1.75", "N149": "H152 1.02, H155 1.02, Si92 1.75", "O158": "H160 0.98, H159 0.98", "H159": "O158 0.98", "H160": "O158 0.98"}, "bader_charges_e": {"N141": -1.63, "N149": -1.64, "O158": -1.35, "H159": 0.64, "H160": 0.64, "sum over the atoms from the gas": -0.07}, "gap_eV": {"r²SCAN+rVV10": 3.92, "HSE06-D3(BJ)": 4.37}, "dipole_e_Å": 0.47}, {"state": "the path's start", "is": "a minimum", "energy_eV": -0.41, "lengths_Å": {"Si85–O158": 3.7, "N99–H159": 3.16, "O158–H159": 0.97, "Si85–N99": 1.7}}, {"state": "the saddle", "is": "a saddle", "energy_eV": 1.09, "lengths_Å": {"Si85–O158": 2.01, "N99–H159": 1.28, "O158–H159": 1.18, "Si85–N99": 1.86}, "angles_deg": {"H159–O158–Si85": 71, "N99–Si85–O158": 73, "O158–H159–N99": 137, "Si85–N99–H159": 75}, "imaginary_wavenumber_per_cm": 968, "stiff_vibrations_per_cm": [1547, 1801, 2075, 3312, 3412], "bonded_neighbours_Å": {"Si85": "H157 1.49, N94 1.76, N79 1.76, N99 1.86, O158 2.01", "N99": "H132 1.03, H159 1.28, Si72 1.72, Si85 1.86", "O158": "H160 0.98, H159 1.18, Si85 2.01", "H159": "O158 1.18, N99 1.28"}, "bader_charges_e": {"Si85": 3.01, "N99": -1.91, "O158": -1.39, "H159": 0.57, "sum over the atoms from the gas": -0.17}, "gap_eV": {"r²SCAN+rVV10": 3.89, "HSE06-D3(BJ)": 4.37}, "dipole_e_Å": 0.56}, {"state": "the path's end", "is": "a minimum", "energy_eV": 0.44, "lengths_Å": {"Si85–O158": 1.74, "N99–H159": 1.03, "O158–H159": 2.0, "Si85–N99": 1.94}, "stiff_vibrations_per_cm": [1630, 1981, 3108, 3324, 3814], "bonded_neighbours_Å": {"Si85": "H157 1.52, O158 1.74, N94 1.78, N79 1.81, N99 1.94", "N99": "H159 1.03, H132 1.04, Si72 1.75, Si85 1.94", "O158": "H160 0.96, Si85 1.74", "H159": "N99 1.03"}, "bader_charges_e": {"Si85": 3.05, "N99": -1.79, "O158": -1.43, "H159": 0.49, "sum over the atoms from the gas": -0.33}, "gap_eV": {"r²SCAN+rVV10": 3.77, "HSE06-D3(BJ)": 4.25}, "dipole_e_Å": 0.66}]}, "structures": {"about": "Positions in Å of the reacting groups and the atoms that hold them, with the vacuum along +z. The minima and saddles are r²SCAN+rVV10's. The slab is periodic in its plane, so two bonded atoms may be printed a cell apart.", "the path's start": "Si72 -1.15 2.40 11.57; N79 1.98 1.39 11.52; Si85 1.56 2.21 12.97; N94 2.19 3.80 13.17; N99 -0.13 2.37 12.95; H132 -0.51 2.96 13.69; H157 2.07 1.42 14.12; O158 0.43 0.19 15.86; H159 1.06 0.71 15.35; H160 0.46 -0.68 15.43", "the saddle": "Si72 -1.17 2.43 11.53; N79 1.92 1.35 11.56; Si85 1.66 2.09 13.13; N94 2.20 3.76 13.20; N99 -0.15 2.46 12.92; H132 -0.46 3.19 13.57; H157 2.75 1.49 13.95; O158 0.64 0.85 14.34; H159 -0.12 1.39 13.62; H160 1.01 -0.01 14.04", "the path's end": "Si72 -1.21 2.44 11.49; N79 1.88 1.34 11.59; Si85 1.64 2.02 13.25; N94 2.19 3.71 13.22; N99 -0.21 2.50 12.93; H132 -0.36 3.41 13.41; H157 2.89 1.35 13.81; O158 0.88 1.38 14.68; H159 -0.72 1.90 13.59; H160 1.54 0.88 15.15"}, "run_times": ["search for the lowest product with the learned potential PET-MAD and D3(BJ), 2 runs (160 atoms): 390 to 908 s each on 16 vCPUs (AMD EPYC, Intel Xeon).", "search for the step's paths with the learned potential PET-MAD and D3(BJ) (160 atoms): 2,719 s on 16 vCPUs (AMD EPYC).", "starts for a second search with the learned potential PET-MAD and D3(BJ) (160 atoms): 688 s on 8 vCPUs (Intel Xeon).", "searches for saddles and their ends with a learned potential, and not DFT (160 atoms): 54 s on one shared H100.", "single points on a second search's paths with the learned potential PET-MAD and D3(BJ) (160 atoms): 225 s on 4 vCPUs (Intel Xeon).", "first guesses at the step's saddles with the learned potential PET-MAD and D3(BJ) (160 atoms): 516 s on 16 vCPUs (AMD EPYC).", "relaxations with a learned potential, and not DFT (160 atoms): 15 s on one shared H100.", "checks of the proposed structures with the learned potential PET-MAD and D3(BJ) (160 atoms): 27 s on 8 vCPUs (AMD EPYC).", "single points of a molecule or a capped cluster in HSE06-D3(BJ), ωB97M-V, r²SCAN+rVV10, in a triple-zeta basis, in PySCF, 5 runs (3 to 17 atoms): 12 to 98 s each on 8 vCPUs (AMD EPYC, Intel Xeon).", "CCSD(T) of a molecule or a capped cluster in a triple-zeta basis, with MP2 in a quadruple-zeta one, in PySCF, 5 runs (3 to 17 atoms): 6 to 203 s each on 8 vCPUs (AMD EPYC, Intel Xeon)."]}